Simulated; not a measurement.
{"formula": "NaClO2", "space_group": "C2/c", "property": "effective masses", "method": {"name": "r²SCAN without spin–orbit coupling or phonons, as the bare bands' conductivity masses, averaged over each edge's carriers at 300 K", "program": "The DFT code and BoltzTraP2 26.3.1", "known_error": "We have no test on bands as narrow as its holes', whose masses depend strongly on the functional, and whose real carriers often hop as small polarons, while in our tests the electrons' masses of 12 semiconductors were 8% off HSE06's."}, "notes": ["A carrier's mass is the harmonic mean over directions.", "The distance to the next band is the least at one k-point, among the states within 0.1 eV of the edge.", "Coordinates of k are in the reciprocal axes of the conventional cell.", "The remaining notes are on the crystal's structure and ground state.", "The gap in r²SCAN is typically 20 to 30% too narrow, by our tests."], "values": {"electron_mass_mₑ": 1.1, "electron_masses_by_direction_mₑ": {"at 4° from a": 0.83, "along b": 1.0, "at 4° from the normal to the ab plane": 1.9}, "electron_density_of_states_mass_mₑ": 1.7, "effective_density_of_conduction_states_at_300_K_per_cm3": 5.8e+19, "conduction_bottom_at": "zone-boundary point k = (0, 1, 0)", "distance_to_the_next_conduction_band_eV": 0.0, "hole_mass_mₑ": 5.9, "hole_masses_by_direction_mₑ": {"at 3° from [10−1]": 3.4, "at 2° from [101]": 6.7, "along b": 16}, "hole_density_of_states_mass_mₑ": 6.4, "effective_density_of_valence_states_at_300_K_per_cm3": 4.1e+20, "valence_top_at": "zone-boundary point k = (0, 1, 0)", "distance_to_the_next_valence_band_eV": 0.19}, "structure": {"cell": {"a": 6.517, "b": 6.386, "c": 6.43, "beta": 118.31}, "sites": [["Na", "4e", 0, 0.1294, 0.25], ["Cl", "4e", 0, 0.649, 0.25], ["O", "8f", 0.136, 0.2069, 0.6583]], "relaxed_in": "r²SCAN", "starting_structure": "a calculated one from the Materials Project"}, "ground_state": {"method": "r²SCAN", "program": "dft", "energy_above_hull_meV_per_atom": 339, "magnetic_order": "none"}, "run_times": {"this_property": ["r²SCAN single point with band energies, 2 runs (8 atoms, 72 k-points): 5 s (bands at 1 k-point) and 8 s (bands at 138 k-points) on 4 vCPUs (AMD EPYC).", "r²SCAN single point with band energies, 4 runs (8 atoms, 72 k-points): from 6 s to 8 s (both of those: bands at 320 k-points) on 16 vCPUs (AMD EPYC), summing to 29 s.", "BoltzTraP2, band interpolation and Boltzmann transport (8 atoms, 4 bands, 644 irreducible k-points): 12 s on 4 vCPUs (AMD EPYC).", "Together these used 9.4 vCPU-minutes."]}}